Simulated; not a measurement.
{"formula": "IrPd5", "space_group": "Cmmm", "property": "magnetic moments under pressure", "method": {"name": "r²SCAN, from cells of slightly less and more volume with the shape and atoms relaxed, at 0 K", "program": "dft", "known_error": "In our tests of r²SCAN on three strongly magnetic metals, the net moment's fall with pressure was within 12% of the measured one in two of them, but three times too small in YFe₂, and in 29 crystals whose d ln m/d ln V was 1 or more, another meta-GGA found no magnetic order in half, and typically differed by a factor of two in the rest."}, "notes": ["The values leave out spin–orbit coupling.", "The remaining notes are on the crystal's structure and ground state.", "The magnetic orders were compared without spin–orbit coupling, which is strong on Ir, and can change which is lowest."], "caution": "The crystal's structure or ground state is in some doubt; see the notes after the results.", "values": {"log_moment_slope_with_log_volume": null, "hydrostatic_bulk_modulus_GPa": 197}, "structure": {"cell": {"a": 3.913, "b": 11.666, "c": 3.886}, "sites": [["Ir", "2a", 0, 0, 0], ["Pd", "2c", 0.5, 0, 0.5], ["Pd", "4i", 0, 0.3355, 0], ["Pd", "4j", 0, 0.164, 0.5]], "relaxed_in": "r²SCAN", "starting_structure": "a guess, made by putting other elements into a known structure and scaling its cell"}, "ground_state": {"method": "r²SCAN", "program": "dft", "energy_above_hull_meV_per_atom": 100, "magnetic_order": "ferromagnetic", "kind_of_order_is_decided_in_this_method": false}, "notes_on_the_results": {"notes": ["With 2% less and more volume (steps of 0.02 in ln V), and the shape and atoms relaxed, in the same magnetic order, the pressure changes by +4.12 and −3.75 GPa, which is a bulk modulus of 197 GPa. Each 1% of volume changes a by 0.30%, b by 0.33% and c by 0.37%.", "The moments are lost when squeezed, so no slope is given. From the squeezed cell to the stretched one, the integral of the spin density's size is 0.000, 0.247 and 0.331 μB per atom.", "The remaining notes are on the crystal's structure and ground state.", "The magnetic order is undecided, since the lowest states are too close to rank with confidence. DFT often gives a metal weak moments that the real one lacks, so this one's may not be real.", "Spin–orbit coupling takes the ground state's largest spin moment from 0.62 to 0.22 μB."]}, "run_times": {"this_property": ["r²SCAN relaxation in a fixed cell, 7 runs (6 atoms, 972 k-points, spin-polarised): from 24 s to 46 s (both of those: 3 steps) on 16 vCPUs (Intel Xeon), summing to 3.7 min."]}}